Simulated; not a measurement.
{"material": "HfC on F-terminated diamond(110)", "family": "contacts to diamond", "design": {"semiconductor": "diamond", "face": "(110)", "contact": "HfC", "termination": "F"}, "name": "HfC on F-terminated diamond(110)", "semiconductor": "diamond", "semiconductor_face": "(110)", "contact": "HfC", "contact_structure": "rock salt", "contact_space_group": "Fm-3m", "spin": "none, so any magnetic order is left out", "terminating_element": "F", "segregated_element": null, "method": "Periodic cells of alternating semiconductor and contact, each with two interfaces and its own orientation of the contact, which takes the strain. The learned potential PET-MAD chose each cell's endings and arrangement. Our DFT code then relaxed all but the semiconductor's middle in r²SCAN (PAW, 480 eV). A barrier joins r²SCAN's Fermi level to the bulk's HSE06 band edges through the electrostatic potential in that middle, with spin–orbit coupling in the valence edge. It and the interface energy are means of the cell's two interfaces. The interface energy is against the bulk semiconductor and the strained contact, whose strain energy is the learned potential's, at the chemical potentials given, which are in the middle of any range that is left free, and against the pure element for any added atoms. That with no reservoir has each cell at the potentials that favour it least, of those that the two crystals allow. A relaxation has settled once its forces are under 0.12 eV/Å and the next step promises under 0.03 eV, or once they are under 0.35 eV/Å and two steps have gained under 0.03 eV.", "check_against_measurements": {"summary": "This method failed its comparison with measurements on such contacts. Against published hole barriers of 38 contacts on bare or terminated diamond, it was 0.62 eV off (root mean square), and 0.31 eV too high on average. The difference between two contacts or terminations was 0.66 eV off, which ties with the 0.67 eV of predicting none. Compounds and interface energies are unchecked. That comparison came before terminated faces were made to keep their order, and a rerun of most of those cases was no better. The calculated gap is 5.30 eV, against a measured 5.47 (as quoted by Baumann and Nemanich, Journal of Applied Physics 83, 2072, 1998). So these values are this method's, and aren't known to be a real contact's.", "properties": {}}, "notes": ["with one cell, the barrier is that of the arrangement found, and another search could give a different one", "the interface energy includes the added atoms' binding, against their own gas or crystal, so it can be negative", "every interface is clean and at 0 K; the search lets the outer 3 to 4 Å of each crystal mix, which for a reactive metal can take up most or all of the contact, as that may be only 11 Å thick", "the search is short and can miss the lowest arrangement, and the barriers have no image lowering or band bending", "the k-mesh is shifted to leave out the zone's centre, so states at a band's very edge aren't sampled; a negative barrier means that the Fermi level lies in the band, and its size is rough", "VASP supplied the band edges' small steps from the k-mesh to the true extrema, and the spin–orbit shift", "each face has one terminating atom for each of its outer atoms, and the search favoured arrangements that keep that layer on it under the contact"], "caution": "Some of these results are doubtful; see the notes after them.", "electron_barrier_eV": 0.44, "hole_barrier_eV": 4.86, "hse06_band_gap_eV": 5.3, "interface_energy_J_per_m2": -2.9, "interface_energy_with_no_reservoir_J_per_m2": -2.9, "values_are": "means over the cells", "cells_without_a_result": 0, "barrier_standard_error_eV": 0.23, "barrier_standard_error_is": "from the 0.23 eV by which such a contact's cells usually scatter", "chemical_potentials_against_the_elements_eV": {"C": 0.0, "Hf": -2.28}, "cells": [{"contact_face": "(100)", "contact_strains_percent": [2.9, -2.9], "area_angstrom2": 53.8, "formula": "C210F24Hf30", "electron_barrier_eV": 0.44, "hole_barrier_eV": 4.86, "interface_energy_J_per_m2": -2.9, "k_mesh": [4, 4, 1], "largest_force_eV_per_angstrom": 0.174, "relaxation_settled": false, "thickest_mixed_layer_angstrom": 0.0, "contact_atoms": 60, "contact_atoms_over_3.6_angstrom_from_the_semiconductors": 60, "structure_from_the_learned_potential": {"lattice_angstrom": [[0.0, 7.121, 0.0], [-7.553, 0.0, 0.0], [-0.051, -1.563, 37.029]], "species": ["C", "C", "C", "C", "C", "Hf", "Hf", "Hf", "Hf", "Hf", "C", "C", "C", "C", "C", "Hf", "Hf", "Hf", "Hf", "Hf", "F", "F", "F", "F", "F", "F", "F", "F", "F", "F", "F", "F", "C", "C", "C", "C", "C", "C", "C", "C", "C", "C", "C", "C", "C", "C", "C", "C", "C", "C", "C", "C", "C", "C", "C", "C", "C", "C", "C", "C", "C", "C", "C", "C", "C", "C", "C", "C", "C", "C", "C", "C", "C", "C", "C", "C", "C", "C", "C", "C", "C", "C", "C", "C", "C", "C", "C", "C", "C", "C", "C", "C", "C", "C", "C", "C", "C", "C", "C", "C", "C", "C", "C", "C", "C", "C", "C", "C", "C", "C", "C", "C", "C", "C", "C", "C", "C", "C", "C", "C", "C", "C", "C", "C", "C", "C", "C", "C", "C", "C", "C", "C", "C", "C", "C", "C", "C", "C", "C", "C", "C", "C", "C", "C", "C", "C", "C", "C", "C", "C", "C", "C", "C", "C", "C", "C", "C", "C", "C", "C", "C", "C", "C", "C", "C", "C", "C", "C", "C", "C", "C", "C", "C", "C", "C", "C", "C", "C", "C", "C", "C", "C", "C", "C", "C", "C", "C", "C", "C", "C", "C", "C", "C", "C", "C", "C", "C", "C", "C", "C", "C", "C", "C", "C", "C", "C", "C", "C", "C", "C", "C", "C", "F", "F", "F", "F", "F", "F", "F", "F", "F", "F", "F", "F", "Hf", "Hf", "Hf", "Hf", "Hf", "C", "C", "C", "C", "C", "Hf", "Hf", "Hf", "Hf", "Hf", "C", "C", "C", "C", "C", "C", "C", "C", "C", "C", "Hf", "Hf", "Hf", "Hf", "Hf", "C", "C", "C", "C", "C", "Hf", "Hf", "Hf", "Hf", "Hf"], "cartesian_positions_angstrom": [[-2.275, 3.25, -15.651], [-0.763, 0.403, -15.651], [-6.804, 4.678, -15.652], [-3.784, 6.1, -15.649], [-5.295, 1.829, -15.651], [-1.52, 5.388, -15.683], [-3.031, 1.116, -15.683], [-6.048, 6.816, -15.684], [-0.008, 2.544, -15.684], [-4.538, 3.966, -15.683], [-6.049, 6.82, -13.435], [-3.026, 1.113, -13.433], [-1.517, 5.386, -13.432], [-0.004, 2.544, -13.433], [-4.538, 3.966, -13.43], [-0.762, 0.404, -13.406], [-6.8, 4.684, -13.398], [-2.278, 3.245, -13.391], [-3.781, 6.098, -13.389], [-5.3, 1.832, -13.393], [-2.525, 3.137, -10.676], [-6.291, 4.868, -10.68], [-0.019, 6.704, -10.655], [-5.033, 6.696, -10.643], [-1.25, 1.296, -10.642], [-3.754, 4.861, -10.629], [-2.513, 6.713, -10.624], [-5.04, 3.154, -10.641], [-6.289, 1.283, -10.643], [-3.776, 1.292, -10.628], [-1.274, 4.847, -10.601], [-7.547, 3.15, -10.634], [-6.294, 5.371, -9.398], [-2.513, 2.637, -9.392], [-1.257, 1.807, -9.383], [-5.03, 6.195, -9.384], [-7.558, 6.198, -9.383], [-3.769, 5.372, -9.366], [-2.516, 6.202, -9.365], [-3.774, 1.81, -9.378], [-1.262, 5.374, -9.358], [-6.288, 1.807, -9.376], [-5.034, 2.638, -9.378], [0.002, 2.635, -9.377], [-2.511, 3.576, -8.192], [-6.29, 4.439, -8.193], [-3.768, 4.434, -8.179], [-5.027, 0.008, -8.187], [0.006, 0.012, -8.186], [-1.255, 0.876, -8.184], [-3.771, 0.879, -8.182], [-2.515, 0.016, -8.175], [-5.029, 3.574, -8.187], [-6.287, 0.87, -8.186], [-1.254, 4.437, -8.177], [0.002, 3.571, -8.185], [-6.29, 5.34, -6.925], [-2.519, 2.669, -6.927], [-5.029, 6.226, -6.922], [0.002, 6.225, -6.927], [-1.259, 1.783, -6.925], [-1.256, 5.338, -6.918], [-3.774, 5.34, -6.922], [-3.776, 1.783, -6.923], [-7.554, 2.666, -6.924], [-2.516, 6.227, -6.916], [-5.032, 2.669, -6.922], [-6.293, 1.782, -6.924], [-2.515, 3.559, -5.664], [-3.773, 4.446, -5.662], [-6.291, 4.446, -5.668], [-3.771, 0.892, -5.664], [-5.03, 7.128, -5.667], [-2.515, 0.005, -5.658], [0.005, 7.122, -5.664], [-1.255, 0.887, -5.663], [-7.548, 3.556, -5.661], [-5.034, 3.563, -5.667], [-1.255, 4.443, -5.664], [-6.29, 0.887, -5.662], [-2.517, 6.232, -4.401], [-1.255, 1.784, -4.402], [-3.774, 5.345, -4.404], [-2.517, 2.669, -4.4], [-3.774, 1.781, -4.402], [-6.295, 5.341, -4.41], [-5.035, 6.232, -4.407], [-1.262, 5.339, -4.405], [-5.034, 2.669, -4.41], [-0.003, 6.226, -4.402], [-6.293, 1.778, -4.4], [0.007, 2.67, -4.4], [0.0, 0.0, -3.147], [-1.259, 4.451, -3.147], [0.0, 3.561, -3.147], [-1.259, 0.89, -3.147], [-5.036, 0.0, -3.147], [-6.294, 4.451, -3.147], [-5.036, 3.561, -3.147], [-6.294, 0.89, -3.147], [-2.518, 0.0, -3.147], [-3.777, 4.451, -3.147], [-2.518, 3.561, -3.147], [-3.777, 0.89, -3.147], [-6.294, 1.78, -1.888], [0.0, 6.231, -1.888], [-6.294, 5.341, -1.888], [0.0, 2.67, -1.888], [-3.777, 1.78, -1.888], [-5.036, 6.231, -1.888], [-3.777, 5.341, -1.888], [-5.036, 2.67, -1.888], [-1.259, 1.78, -1.888], [-2.518, 6.231, -1.888], [-1.259, 5.341, -1.888], [-2.518, 2.67, -1.888], [-5.036, 3.561, -0.629], [-6.294, 0.89, -0.629], [-5.036, 0.0, -0.629], [-6.294, 4.451, -0.629], [-2.518, 3.561, -0.629], [-3.777, 0.89, -0.629], [-2.518, 0.0, -0.629], [-3.777, 4.451, -0.629], [0.0, 3.561, -0.629], [-1.259, 0.89, -0.629], [0.0, 0.0, -0.629], [-1.259, 4.451, -0.629], [-3.777, 5.341, 0.629], [-5.036, 2.67, 0.629], [-3.777, 1.78, 0.629], [-5.036, 6.231, 0.629], [-1.259, 5.341, 0.629], [-2.518, 2.67, 0.629], [-1.259, 1.78, 0.629], [-2.518, 6.231, 0.629], [-6.294, 5.341, 0.629], [-7.553, 2.67, 0.629], [-6.294, 1.78, 0.629], [-7.553, 6.231, 0.629], [-2.518, 0.0, 1.888], [-3.777, 4.451, 1.888], [-2.518, 3.561, 1.888], [-3.777, 0.89, 1.888], [0.0, 0.0, 1.888], [-1.259, 4.451, 1.888], [0.0, 3.561, 1.888], [-1.259, 0.89, 1.888], [-5.036, 0.0, 1.888], [-6.294, 4.451, 1.888], [-5.036, 3.561, 1.888], [-6.294, 0.89, 1.888], [-1.259, 1.78, 3.147], [-2.518, 6.231, 3.147], [-1.259, 5.341, 3.147], [-2.518, 2.67, 3.147], [-6.294, 1.78, 3.147], [-7.553, 6.231, 3.147], [-6.294, 5.341, 3.147], [-7.553, 2.67, 3.147], [-3.777, 1.78, 3.147], [-5.036, 6.231, 3.147], [-3.777, 5.341, 3.147], [-5.036, 2.67, 3.147], [-5.031, 3.564, 4.406], [-7.554, 3.569, 4.399], [-0.009, 0.008, 4.402], [-3.774, 4.452, 4.396], [-5.042, 0.005, 4.402], [-1.268, 0.889, 4.407], [-2.513, 3.57, 4.399], [-1.257, 4.455, 4.402], [-2.523, 0.002, 4.407], [-6.298, 0.89, 4.4], [-6.29, 4.451, 4.402], [-3.78, 0.892, 4.403], [-5.029, 6.231, 5.658], [-3.773, 5.345, 5.654], [-5.032, 2.668, 5.655], [-6.292, 1.79, 5.656], [-7.553, 2.669, 5.654], [-7.554, 6.23, 5.658], [-2.507, 2.669, 5.658], [-6.292, 5.348, 5.661], [-1.258, 1.782, 5.657], [-2.512, 6.23, 5.663], [-1.256, 5.339, 5.66], [-3.772, 1.791, 5.663], [-7.557, 3.576, 6.915], [-5.034, 0.016, 6.916], [-3.774, 4.439, 6.913], [-6.293, 0.871, 6.913], [-2.519, 3.574, 6.917], [-1.257, 0.876, 6.924], [-5.035, 3.582, 6.92], [-7.554, 0.01, 6.916], [-3.771, 0.88, 6.927], [-6.296, 4.44, 6.93], [-2.515, 0.013, 6.931], [-1.264, 4.436, 6.929], [-2.504, 2.648, 8.117], [-7.553, 2.638, 8.101], [-1.256, 1.81, 8.11], [-3.777, 5.37, 8.11], [-5.03, 6.201, 8.102], [-6.293, 1.816, 8.105], [-3.767, 1.816, 8.124], [-6.289, 5.37, 8.134], [-2.517, 6.2, 8.131], [-5.028, 2.64, 8.113], [-7.551, 6.198, 8.117], [-1.256, 5.367, 8.127], [-7.531, 3.168, 9.354], [-3.794, 4.845, 9.355], [-2.502, 3.156, 9.388], [-5.027, 6.733, 9.355], [-1.261, 1.3, 9.371], [-7.548, 6.722, 9.369], [-6.294, 1.308, 9.372], [-3.764, 1.314, 9.399], [-5.038, 3.147, 9.393], [-1.242, 4.865, 9.391], [-2.518, 6.704, 9.416], [-6.267, 4.882, 9.427], [-4.593, 2.404, 12.1], [-6.108, 5.258, 12.103], [-3.073, 6.673, 12.112], [-0.06, 0.985, 12.125], [-1.572, 3.828, 12.128], [-5.349, 0.271, 12.148], [-3.834, 4.538, 12.15], [-6.858, 3.121, 12.154], [-2.324, 1.689, 12.156], [-0.814, 5.967, 12.16], [-5.346, 0.268, 14.404], [-3.842, 4.541, 14.405], [-6.853, 3.12, 14.407], [-2.331, 1.691, 14.408], [-0.814, 5.966, 14.411], [-4.593, 2.403, 14.37], [-6.102, 5.253, 14.372], [-1.572, 3.827, 14.374], [-0.059, 0.98, 14.374], [-3.082, 6.675, 14.373], [-6.857, 3.117, 16.718], [-5.347, 0.268, 16.718], [-3.837, 4.54, 16.718], [-2.326, 1.691, 16.718], [-0.815, 5.965, 16.719], [-3.083, 6.678, 16.72], [-1.572, 3.83, 16.72], [-0.06, 0.983, 16.719], [-6.103, 5.256, 16.72], [-4.593, 2.406, 16.72], [-0.06, 0.98, 19.032], [-6.102, 5.252, 19.032], [-4.591, 2.403, 19.032], [-3.081, 6.676, 19.032], [-1.57, 3.827, 19.032], [-3.837, 4.542, 19.032], [-2.327, 1.693, 19.032], [-0.816, 5.966, 19.033], [-6.858, 3.119, 19.032], [-5.348, 0.27, 19.032]]}, "structure_relaxed_in_r2scan": {"lattice_angstrom": [[0.0, 7.121, 0.0], [-7.553, 0.0, 0.0], [-0.046, -1.566, 38.349]], "species": ["C", "C", "C", "C", "C", "Hf", "Hf", "Hf", "Hf", "Hf", "C", "C", "C", "C", "C", "Hf", "Hf", "Hf", "Hf", "Hf", "F", "F", "F", "F", "F", "F", "F", "F", "F", "F", "F", "F", "C", "C", "C", "C", "C", "C", "C", "C", "C", "C", "C", "C", "C", "C", "C", "C", "C", "C", "C", "C", "C", "C", "C", "C", "C", "C", "C", "C", "C", "C", "C", "C", "C", "C", "C", "C", "C", "C", "C", "C", "C", "C", "C", "C", "C", "C", "C", "C", "C", "C", "C", "C", "C", "C", "C", "C", "C", "C", "C", "C", "C", "C", "C", "C", "C", "C", "C", "C", "C", "C", "C", "C", "C", "C", "C", "C", "C", "C", "C", "C", "C", "C", "C", "C", "C", "C", "C", "C", "C", "C", "C", "C", "C", "C", "C", "C", "C", "C", "C", "C", "C", "C", "C", "C", "C", "C", "C", "C", "C", "C", "C", "C", "C", "C", "C", "C", "C", "C", "C", "C", "C", "C", "C", "C", "C", "C", "C", "C", "C", "C", "C", "C", "C", "C", "C", "C", "C", "C", "C", "C", "C", "C", "C", "C", "C", "C", "C", "C", "C", "C", "C", "C", "C", "C", "C", "C", "C", "C", "C", "C", "C", "C", "C", "C", "C", "C", "C", "C", "C", "C", "C", "C", "C", "C", "C", "C", "C", "C", "C", "C", "F", "F", "F", "F", "F", "F", "F", "F", "F", "F", "F", "F", "Hf", "Hf", "Hf", "Hf", "Hf", "C", "C", "C", "C", "C", "Hf", "Hf", "Hf", "Hf", "Hf", "C", "C", "C", "C", "C", "C", "C", "C", "C", "C", "Hf", "Hf", "Hf", "Hf", "Hf", "C", "C", "C", "C", "C", "Hf", "Hf", "Hf", "Hf", "Hf"], "cartesian_positions_angstrom": [[-2.287, 3.262, -16.358], [-0.776, 0.414, -16.358], [-6.819, 4.686, -16.358], [-3.798, 6.11, -16.358], [-5.308, 1.838, -16.358], [-1.532, 5.398, -16.385], [-3.042, 1.125, -16.385], [-6.064, 6.823, -16.385], [-0.021, 2.55, -16.385], [-4.553, 3.974, -16.384], [-6.064, 6.824, -14.072], [-3.043, 1.125, -14.072], [-1.532, 5.398, -14.073], [-0.022, 2.551, -14.073], [-4.553, 3.974, -14.072], [-0.776, 0.414, -14.134], [-6.82, 4.687, -14.133], [-2.286, 3.262, -14.134], [-3.798, 6.11, -14.132], [-5.307, 1.838, -14.132], [-2.522, 3.157, -10.625], [-6.289, 4.868, -10.627], [-0.0, 6.709, -10.62], [-5.038, 6.709, -10.62], [-1.26, 1.307, -10.625], [-3.775, 4.863, -10.628], [-2.519, 6.712, -10.624], [-5.035, 3.154, -10.62], [-6.292, 1.306, -10.625], [-3.776, 1.306, -10.624], [-1.258, 4.864, -10.623], [-7.553, 3.158, -10.616], [-6.294, 5.369, -9.379], [-2.519, 2.644, -9.38], [-1.259, 1.809, -9.378], [-5.034, 6.204, -9.377], [-7.552, 6.204, -9.378], [-3.776, 5.367, -9.382], [-2.518, 6.204, -9.38], [-3.778, 1.808, -9.38], [-1.258, 5.368, -9.38], [-6.294, 1.809, -9.38], [-5.036, 2.644, -9.378], [0.0, 2.645, -9.378], [-2.518, 3.573, -8.181], [-6.294, 4.438, -8.181], [-3.777, 4.437, -8.182], [-5.036, 0.012, -8.18], [0.001, 0.012, -8.181], [-1.259, 0.877, -8.18], [-3.778, 0.878, -8.181], [-2.519, 0.013, -8.18], [-5.036, 3.574, -8.18], [-6.294, 0.877, -8.181], [-1.259, 4.438, -8.18], [-0.0, 3.574, -8.18], [-6.294, 5.342, -6.924], [-2.518, 2.67, -6.923], [-5.035, 6.23, -6.923], [0.0, 6.23, -6.922], [-1.259, 1.782, -6.923], [-1.259, 5.342, -6.923], [-3.776, 5.342, -6.924], [-3.777, 1.782, -6.923], [-7.552, 2.67, -6.922], [-2.517, 6.23, -6.923], [-5.036, 2.67, -6.923], [-6.294, 1.781, -6.923], [-2.518, 3.561, -5.666], [-3.777, 4.452, -5.665], [-6.295, 4.452, -5.665], [-3.777, 0.891, -5.666], [-5.035, 7.121, -5.666], [-2.518, 0.0, -5.666], [-0.0, 7.121, -5.665], [-1.259, 0.89, -5.666], [-7.554, 3.561, -5.665], [-5.035, 3.561, -5.665], [-1.259, 4.451, -5.666], [-6.294, 0.89, -5.666], [-2.518, 6.231, -4.406], [-1.259, 1.78, -4.406], [-3.777, 5.341, -4.406], [-2.518, 2.671, -4.407], [-3.777, 1.78, -4.406], [-6.294, 5.341, -4.405], [-5.035, 6.232, -4.406], [-1.258, 5.34, -4.407], [-5.035, 2.672, -4.405], [-0.0, 6.232, -4.406], [-6.294, 1.781, -4.406], [-0.0, 2.671, -4.406], [0.0, 0.0, -3.147], [-1.259, 4.451, -3.147], [0.0, 3.561, -3.147], [-1.259, 0.89, -3.147], [-5.036, 0.0, -3.147], [-6.294, 4.451, -3.147], [-5.036, 3.561, -3.147], [-6.294, 0.89, -3.147], [-2.518, 0.0, -3.147], [-3.777, 4.451, -3.147], [-2.518, 3.561, -3.147], [-3.777, 0.89, -3.147], [-6.294, 1.78, -1.888], [0.0, 6.231, -1.888], [-6.294, 5.341, -1.888], [0.0, 2.67, -1.888], [-3.777, 1.78, -1.888], [-5.036, 6.231, -1.888], [-3.777, 5.341, -1.888], [-5.036, 2.67, -1.888], [-1.259, 1.78, -1.888], [-2.518, 6.231, -1.888], [-1.259, 5.341, -1.888], [-2.518, 2.67, -1.888], [-5.036, 3.561, -0.629], [-6.294, 0.89, -0.629], [-5.036, 0.0, -0.629], [-6.294, 4.451, -0.629], [-2.518, 3.561, -0.629], [-3.777, 0.89, -0.629], [-2.518, 0.0, -0.629], [-3.777, 4.451, -0.629], [0.0, 3.561, -0.629], [-1.259, 0.89, -0.629], [0.0, 0.0, -0.629], [-1.259, 4.451, -0.629], [-3.777, 5.341, 0.629], [-5.036, 2.67, 0.629], [-3.777, 1.78, 0.629], [-5.036, 6.231, 0.629], [-1.259, 5.341, 0.629], [-2.518, 2.67, 0.629], [-1.259, 1.78, 0.629], [-2.518, 6.231, 0.629], [-6.294, 5.341, 0.629], [-7.553, 2.67, 0.629], [-6.294, 1.78, 0.629], [-7.553, 6.231, 0.629], [-2.518, 0.0, 1.888], [-3.777, 4.451, 1.888], [-2.518, 3.561, 1.888], [-3.777, 0.89, 1.888], [0.0, 0.0, 1.888], [-1.259, 4.451, 1.888], [0.0, 3.561, 1.888], [-1.259, 0.89, 1.888], [-5.036, 0.0, 1.888], [-6.294, 4.451, 1.888], [-5.036, 3.561, 1.888], [-6.294, 0.89, 1.888], [-1.259, 1.78, 3.147], [-2.518, 6.231, 3.147], [-1.259, 5.341, 3.147], [-2.518, 2.67, 3.147], [-6.294, 1.78, 3.147], [-7.553, 6.231, 3.147], [-6.294, 5.341, 3.147], [-7.553, 2.67, 3.147], [-3.777, 1.78, 3.147], [-5.036, 6.231, 3.147], [-3.777, 5.341, 3.147], [-5.036, 2.67, 3.147], [-5.034, 3.56, 4.407], [-7.554, 3.56, 4.407], [-0.0, -0.0, 4.406], [-3.775, 4.452, 4.406], [-5.036, 0.001, 4.405], [-1.258, 0.892, 4.407], [-2.517, 3.56, 4.406], [-1.259, 4.453, 4.407], [-2.518, 0.0, 4.407], [-6.295, 0.891, 4.406], [-6.294, 4.451, 4.407], [-3.777, 0.891, 4.406], [-5.035, 6.231, 5.663], [-3.776, 5.342, 5.664], [-5.037, 2.668, 5.664], [-6.297, 1.78, 5.664], [-7.555, 2.669, 5.664], [-7.555, 6.232, 5.665], [-2.518, 2.67, 5.665], [-6.295, 5.344, 5.665], [-1.26, 1.78, 5.666], [-2.518, 6.231, 5.666], [-1.26, 5.342, 5.666], [-3.776, 1.781, 5.664], [-7.558, 3.574, 6.921], [-5.035, 0.014, 6.92], [-3.777, 4.438, 6.92], [-6.295, 0.877, 6.922], [-2.519, 3.573, 6.924], [-1.259, 0.878, 6.924], [-5.037, 3.574, 6.921], [-7.554, 0.013, 6.923], [-3.776, 0.878, 6.922], [-6.298, 4.437, 6.921], [-2.517, 0.013, 6.924], [-1.262, 4.441, 6.925], [-2.519, 2.644, 8.123], [-7.557, 2.643, 8.119], [-1.262, 1.806, 8.122], [-3.776, 5.368, 8.118], [-5.035, 6.204, 8.118], [-6.298, 1.808, 8.12], [-3.778, 1.809, 8.119], [-6.295, 5.369, 8.12], [-2.517, 6.203, 8.122], [-5.038, 2.643, 8.118], [-7.554, 6.206, 8.121], [-1.258, 5.368, 8.123], [-7.558, 3.154, 9.36], [-3.771, 4.858, 9.358], [-2.522, 3.149, 9.368], [-5.041, 6.714, 9.359], [-1.265, 1.299, 9.366], [-7.554, 6.71, 9.366], [-6.294, 1.301, 9.363], [-3.784, 1.308, 9.366], [-5.042, 3.147, 9.366], [-1.251, 4.862, 9.367], [-2.516, 6.711, 9.368], [-6.289, 4.858, 9.367], [-4.599, 2.408, 12.787], [-6.11, 5.256, 12.786], [-3.088, 6.68, 12.788], [-0.068, 0.984, 12.79], [-1.578, 3.832, 12.79], [-5.354, 0.272, 12.728], [-3.844, 4.544, 12.728], [-6.866, 3.121, 12.729], [-2.333, 1.695, 12.73], [-0.823, 5.969, 12.73], [-5.354, 0.271, 15.038], [-3.844, 4.544, 15.038], [-6.865, 3.12, 15.038], [-2.334, 1.696, 15.038], [-0.822, 5.968, 15.038], [-4.599, 2.408, 15.012], [-6.11, 5.256, 15.012], [-1.578, 3.832, 15.012], [-0.067, 0.984, 15.012], [-3.089, 6.68, 15.012], [-6.865, 3.12, 17.334], [-5.355, 0.272, 17.334], [-3.844, 4.544, 17.334], [-2.333, 1.696, 17.334], [-0.823, 5.969, 17.334], [-3.088, 6.68, 17.342], [-1.578, 3.832, 17.342], [-0.067, 0.983, 17.342], [-6.11, 5.256, 17.342], [-4.599, 2.408, 17.342], [-0.067, 0.984, 19.669], [-6.11, 5.257, 19.669], [-4.599, 2.408, 19.669], [-3.089, 6.681, 19.669], [-1.578, 3.832, 19.669], [-3.844, 4.544, 19.659], [-2.333, 1.696, 19.659], [-0.822, 5.968, 19.659], [-6.865, 3.12, 19.659], [-5.354, 0.271, 19.659]]}}], "notes_on_the_results": {"notes": ["the relaxation of cell 1 stopped before it had settled, so those values aren't a fully relaxed interface's"]}, "run_times": ["structure search with the learned potential PET-MAD, 2 runs (132 to 264 atoms): 1,124 to 1,245 s each on 16 vCPUs (AMD EPYC, Intel Xeon).", "r²SCAN relaxation in our DFT code (264 atoms): 963 s on 16 vCPUs (Intel Xeon).", "r²SCAN single point in our DFT code (264 atoms): 1,467 s on 16 vCPUs (Intel Xeon)."]}